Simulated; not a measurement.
{"formula": "Pd2N2F3", "space_group": "C2/m", "property": "band gap and magnetic moments under pressure", "method": {"name": "r²SCAN+rVV10, from cells of slightly less and more volume with the shape and atoms relaxed, at 0 K", "program": "dft", "known_error": "In our tests of r²SCAN on nine mostly stiff crystals without moments, the gap's dE/d ln V was on average 1.0 eV from the measured one and its dE/dP 7 meV per GPa, though a soft crystal's error per GPa can be many times that, and those tests say nothing of a magnet's slopes."}, "notes": ["The remaining notes are on the crystal's structure and ground state.", "Without a U, the gap in r²SCAN+rVV10 of a compound with moments on an open d shell can be several times too narrow.", "r²SCAN+rVV10 can choose the wrong magnetic order, or give one to a crystal that really has none."], "caution": "Some of these results are doubtful; see the notes after them.", "structure": {"cell": {"a": 6.68, "b": 5.425, "c": 6.08, "beta": 106.27}, "sites": [["Pd", "4i", 0.2585, 0, 0.8833], ["N", "4i", 0.0663, 0, 0.5789], ["F", "2a", 0, 0, 0], ["F", "4i", 0.4612, 0, 0.2057]], "relaxed_in": "r²SCAN+rVV10", "starting_structure": "a calculated one from the Alexandria database"}, "values": {"gap_slope_with_pressure_meV_per_GPa": -1.6, "gap_slope_with_log_volume_eV": 0.03, "least_direct_gap_slope_with_log_volume_eV": -0.16, "log_moment_slope_with_log_volume": 0.0, "hydrostatic_bulk_modulus_GPa": 16.6}, "ground_state": {"method": "r²SCAN+rVV10", "program": "dft", "energy_above_hull_meV_per_atom": 158, "band_gap_eV": 0.44, "magnetic_order": "antiferromagnetic"}, "notes_on_the_results": {"notes": ["With 2% less and more volume (steps of 0.02 in ln V), and the shape and atoms relaxed, in the same magnetic order, the pressure changes by +0.34 and −0.33 GPa, which is a bulk modulus of 16.6 GPa. Each 1% of volume changes a by 0.03%, b by 0.42% and c by 0.77%, and the angles too.", "The r²SCAN+rVV10 gap changes by −3 meV when squeezed and by −2 meV when stretched, so dE/d ln V is 0.03 eV and dE/dP is −1.6 meV per GPa. The two sides differ, so that slope is rough.", "The least direct gap changes by +1 meV when squeezed and by −5 meV when stretched, so its dE/d ln V is −0.16 eV and its dE/dP is 9.8 meV per GPa. The two sides differ, so that slope is rough.", "The integral of the spin density's size, which is 0.16 μB per atom, changes by +0.02% when squeezed and by +0.04% when stretched, so d ln m/d ln V is 0.00.", "A slope of under 1 eV in the volume is within the method's error, so even its sign is unsure.", "The remaining notes are on the crystal's structure and ground state.", "The crystal's relaxation began in space group P-1 with 7 atoms in the primitive cell, and ended within 0.03 Å of the higher symmetry of space group C2/m.", "The crystal's strongest bonds, judged by their lengths, formed layers before its relaxation, and now form a three-dimensional network."]}, "run_times": {"this_property": ["r²SCAN+rVV10 relaxation in a fixed cell, 11 runs (14 atoms, 210 k-points, spin-polarised): from 18 s (1 step) to 36 s (5 steps) on 16 vCPUs (AMD EPYC), summing to 5.5 min.", "r²SCAN+rVV10 single point with band energies, 3 runs (14 atoms, 210 k-points, bands at 110 k-points, spin-polarised): 21 to 24 s each on 16 vCPUs (AMD EPYC), summing to 66 s.", "Together these used 1.8 vCPU-hours."]}}